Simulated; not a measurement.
{"formula": "TiTa6Ru2", "space_group": "C2/m", "property": "optical response and colour of a metal", "method": {"name": "r²SCAN", "program": "dft", "known_error": "In our tests on 21 metals, its reflectance near 633 nm missed the measured one by 4 percentage points in the median, but by 19 to 28 in copper, TiN and AuAl₂, and in an earlier test by 38 in VN."}, "notes": ["The spectrum is that of independent particles, without local fields or spin–orbit coupling. The free electrons' damping isn't calculated, but taken as 0.1 eV. The transitions between bands are smeared by 0.1 eV, and their lifetimes, which would smooth peaks and dips, are left out.", "A reflectance is a flat surface's at normal incidence, and the colour is that of its mirror reflection in daylight. They and ε are means over polarisations. The film is free-standing and has that mean ε, and the sunlight is AM1.5G. The sphere is far smaller than the wavelength, and a value for a range is a mean over photon energy.", "The lowest plasmon is taken as the first energy at which ε₁ rises through zero with an ε₂ under 2, or under 5 if that zero is sharp. The strongest peak of energy loss can lie far higher. Over 8 eV ε₁ often grazes zero, so the plasmon can be many eV wide, and another zero could have counted. Its energy hasn't been tested against measurement."], "values": {"unscreened_plasma_energy_of_free_electrons_eV": 4.88, "least_unscreened_plasma_energy_over_polarisations_eV": 4.16, "polarisation_of_plasmon_and_onset": "in the direction in which the crystal conducts best", "lowest_plasmon_eV": 15.54, "interband_onset_eV": null, "reflectance_percent": {"450 nm": 58, "550 nm": 60, "633 nm": 59, "650 nm": 59}, "permittivity_at_633_nm": {"ε1": 2.4, "ε2": 30}, "interband_ε2": {"0.5 eV": 69, "0.75 eV": 49, "1 eV": 41, "1.25 eV": 36, "1.5 eV": 33, "2 eV": 30, "3 eV": 20, "5 eV": 14}, "colour_CIELAB": {"L*": 82, "a*": -2, "b*": 2, "C*": 2}, "sunlight_absorbed_by_an_opaque_piece_percent": 37, "daylight_through_a_10_nm_film_percent": 14, "width_of_hyperbolic_range_eV": 0.0, "absorption_of_a_small_sphere_in_water_um2_per_um3": {"400 to 700 nm": 11, "700 to 1350 nm": 3.9}, "mean_interband_ε2_from_800_to_2500_nm": 43}, "structure": {"cell": {"a": 10.32, "b": 3.181, "c": 9.733, "beta": 109.72}, "sites": [["Ti", "2a", 0, 0, 0], ["Ta", "4i", 0.0034, 0, 0.3286], ["Ta", "4i", 0.3266, 0, 0.1116], ["Ta", "4i", 0.3297, 0, 0.4372], ["Ru", "4i", 0.3376, 0, 0.7824]], "relaxed_in": "r²SCAN", "starting_structure": "a calculated one from the Alexandria database"}, "ground_state": {"method": "r²SCAN", "program": "dft", "energy_above_hull_meV_per_atom": 41, "magnetic_order": "none"}, "notes_on_the_results": {"notes": ["The free electrons' plasma energy is 4.88 eV (5.9 along b, 4.4 at 50° from c and 4.2 at 31° from a). The plasmon is given for light polarised in the direction in which the crystal conducts best. With the transitions between bands, the lowest plasmon lies at 15.54 eV, where that polarisation's ε₁ rises through zero and ε₂, with the free electrons' part, is 1.8.", "For light polarised in the direction in which the crystal conducts best, the ε₂ of the transitions between bands is already over 1 at 0.3 eV, the lowest energy that is looked at, so no onset is given. A clear window, in which it stays under 1 just above the plasmon, is looked for only where the plasmon lies under 5 eV.", "At 633 nm, by axis, ε is −2.8 + 31i along b, 2.7 + 27i at 38° from a and 7.2 + 32i at 18° from c. Depending on the polarisation, the reflectance runs from 57 to 62%, a contrast of 5 points.", "The absorption of a small sphere of it in water has no strong, clear peak between 0.5 and 5 eV, but rises to 38 μm² per μm³ by 5 eV. The sphere's plasmon needs ε₁ near −3.5 and a small ε₂.", "From 0.93 eV to 2.48 eV, ε₁ is negative for one polarisation and positive for another, and that is the widest of several such stretches. But to count as hyperbolic it has to be larger in size than ε₂ in both, and no such range is 0.05 eV wide. Within that stretch it comes nearest at 1.21 eV, where ε is −8.9 + 39i at 51° from c and 7.6 + 34i at 31° from a."]}, "run_times": {"this_property": ["r²SCAN single point with independent-particle optics (9 atoms, 432 k-points, 154 bands, k·p interpolation between the k-points): 3.3 min on 4 vCPUs (AMD EPYC)."]}}